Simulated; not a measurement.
{"formula": "Sc2ZrFe", "space_group": "Imm2", "property": "magnetic ground state among collinear orders", "method": {"name": "r²SCAN", "program": "dft", "known_error": "On metals of V to Ni other than oxides and halides in our tests, it told rightly whether a magnet has a net moment or is an antiferromagnet in 82 of 96, made strong magnets' net moments 14% too large on average, and gave moments to 13 of 22 that have no magnetic order. Its competing phases and elements may have used any of our builds. Put on one zero, their energies agreed within 0.13 meV per atom in nine of ten, but about one magnetic run in fifty ended in another state."}, "notes": ["The moments are spins alone, and a site's is that within a sphere whose radius is about 0.4 of its atom's shortest bond.", "A label such as Sc1 counts that element's sites, in the structure's order.", "r²SCAN puts the magnetic metals Cr, Fe and Co too low in energy beside many of their compounds, so one that has been made can seem unstable, most of all where that element is among its competing phases.", "Plain r²SCAN's moments in the antiferromagnetic metals that we tested were about right where the measured ones are large, but 1 to 2 μB too high where those are about 2 μB or less. Plain r²SCAN also gives moments, small or large, to many metals that have no magnetic order."], "caution": "Some of these results are doubtful; see the notes after them.", "structure": {"cell": {"a": 3.331, "b": 4.915, "c": 9.756}, "sites": [["Sc", "2a", 0, 0, 0], ["Sc", "2b", 0, 0.5, 0.2033], ["Zr", "2a", 0, 0, 0.4053], ["Fe", "2b", 0, 0.5, 0.7099]], "relaxed_in": "r²SCAN", "starting_structure": "a calculated one from the Alexandria database"}, "values": {"magnetic_order": "antiferromagnetic", "kind_of_order_is_decided_in_this_method": true, "net_moment_μB_per_formula_unit": 0.0, "site_moments_μB": {"Sc1": [0.15, -0.15], "Sc2": [0.27, -0.27], "Zr": [0.16, -0.16], "Fe": [1.53, -1.53]}, "list_of_orders": [{"order": "the ground state's order (spins opposed in none of the Fe–Fe pairs at 3.33 Å, none at 4.93 Å and all at 5.71 Å)", "energy_meV_per_magnetic_atom": -21}, {"order": "spins opposed in none of the Fe–Fe pairs at 3.33 Å, all at 4.93 Å and half at 5.71 Å", "energy_meV_per_magnetic_atom": -5.2}, {"order": "parallel spins on Fe", "energy_meV_per_magnetic_atom": 0}, {"order": "spins opposed in half of the Fe–Fe pairs at 3.33 Å, none at 4.93 Å and 1/4 at 5.71 Å (1.1 μB on Fe)", "energy_meV_per_magnetic_atom": 27}, {"order": "spins opposed in all of the Fe–Fe pairs at 3.33 Å, all at 4.93 Å and half at 5.71 Å (1.1 μB on Fe)", "energy_meV_per_magnetic_atom": 28}]}, "ground_state": {"method": "r²SCAN", "program": "dft", "energy_above_hull_meV_per_atom": 123}, "notes_on_the_results": {"notes": ["By their coarse meshes of k-points, the list's energies can be several meV off.", "Another structure of this formula, one from Alexandria in space group Cmcm, lies 27 meV per atom below the crystal.", "Spins are parallel out to 4.91 Å, and opposed in all of the Fe–Fe pairs at 5.71 Å and in none at 5.94 Å. The spins form alternating (001) layers, 4.9 Å apart.", "This is the lowest state found from 13 collinear starts. The list's distances and energies, per Fe, are from rougher runs with fewer k-points, on the structure relaxed from parallel spins. With the two compared states relaxed and with the full k-points, this state lies 22 meV per Fe below the state whose large Fe spins are parallel. The list leaves out further states, from +27 up."]}}